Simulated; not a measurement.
{"formula": "LiBaMnO3", "space_group": "Cmcm", "property": "effective masses", "method": {"name": "r²SCAN+U without spin–orbit coupling or phonons, as the bare bands' conductivity masses, averaged over each edge's carriers at 300 K", "program": "The DFT code and BoltzTraP2 26.3.1"}, "notes": ["A carrier's mass is the harmonic mean over directions.", "The distance to the next band is the least at one k-point, among the states within 0.1 eV of the edge.", "The moments are held in their order, which a real crystal may have lost at 300 K. Another order, even of nearly the same energy, can halve or double a heavy mass.", "Values are capped at 50 mₑ. A heavier mass is only rough, and the interpolation's noise can make it far too light.", "These masses can depend strongly on the U, and with the same U two codes differed by a quarter in one of our tests. Real carriers in such a crystal may hop as small polarons, which are left out.", "Coordinates of k are in the reciprocal axes of the conventional cell.", "The remaining notes are on the crystal's structure and ground state.", "In our tests on oxides, the gap in r²SCAN with a U missed measured ones by 0.5 eV on average, and was about as often too wide as too narrow.", "r²SCAN+U can choose the wrong magnetic order, or give one to a crystal that really has none."], "caution": "Some of these results are doubtful; see the notes after them.", "values": {"electron_mass_mₑ": 1.8, "electron_masses_by_direction_mₑ": {"along c": 0.89, "along a": 1.7, "along b": "over 50"}, "electron_density_of_states_mass_mₑ": 4.6, "effective_density_of_conduction_states_at_300_K_per_cm3": 2.5e+20, "conduction_bottom_at": "zone-boundary point k = (0.5, 0.5, 0.5)", "distance_to_the_next_conduction_band_of_its_spin_eV": 2.01, "hole_mass_mₑ": 6.3, "hole_masses_by_direction_mₑ": {"along c": 3.5, "along a": 8.4, "along b": 14}, "hole_density_of_states_mass_mₑ": 9.8, "effective_density_of_valence_states_at_300_K_per_cm3": 7.7e+20, "valence_top_at": "zone-boundary point k = (0.5, 0.5, 0.5)", "distance_to_the_next_valence_band_of_its_spin_eV": 0.42}, "structure": {"cell": {"a": 5.469, "b": 10.305, "c": 5.435}, "sites": [["Li", "4c", 0, 0.0742, 0.25], ["Ba", "4c", 0, 0.7786, 0.25], ["Mn", "4c", 0, 0.4625, 0.25], ["O", "4c", 0, 0.262, 0.25], ["O", "8e", 0.2596, 0, 0]], "relaxed_in": "r²SCAN+U (U = 1.7 eV on Mn)", "starting_structure": "a calculated one from the Alexandria database"}, "ground_state": {"method": "r²SCAN+U", "program": "dft", "energy_above_hull_meV_per_atom": 18, "magnetic_order": "antiferromagnetic"}, "notes_on_the_results": {"notes": ["Electrons, whose edge lies at the zone-boundary point k = (0.5, 0.5, 0.5): 0.89 mₑ along c, 1.72 along a and 280 along b, with a harmonic mean of 1.75. Their density-of-states mass, with all bands and valleys, is 4.59 mₑ. At the edge's own wavevector, the next band of its spin lies 2.21 eV higher. Among the states within 0.1 eV of the edge, that vertical distance falls to about 2.01 eV.", "The gap of these bands, 1.74 eV, is well under HSE06's, 3.13, but HSE06 can overstate the gaps of such compounds, so either may be the nearer."], "on_the_method": {"known_error": "We have no test on magnets or on bands as narrow as its holes', whose masses depend strongly on the functional and the U, and whose real carriers often hop as small polarons."}}, "run_times": {"this_property": ["r²SCAN+U single point with band energies, 5 runs (12 atoms, 256 k-points, spin-polarised): from 17 s (bands at 69 k-points) to 45 s (bands at 320 k-points) on 16 vCPUs (AMD EPYC), summing to 2.5 min.", "r²SCAN+U single point with band energies (12 atoms, 256 k-points, bands at 1 k-point, spin-polarised): 45 s on 4 vCPUs (AMD EPYC).", "BoltzTraP2, band interpolation and Boltzmann transport (12 atoms, 6 bands, 563 irreducible k-points): 6 s on 4 vCPUs (Intel Xeon).", "Together these used 44 vCPU-minutes."]}}